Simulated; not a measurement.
{"formula": "CsMnPO3F3", "space_group": "P2_1", "property": "magnetic ordering temperature, exchange couplings and magnons", "method": {"name": "r²SCAN+U (U = 1.7 eV on Mn) fit to collinear orders' energies, with a classical Monte Carlo", "program": "The DFT code and UppASD 6.0.2", "known_error": "On oxides and fluorides with a U it was mostly too low, and came within a quarter of the measured ordering temperature for 7 of 9 in our first test but only 1 of 11 in a second, where it gave 0.1 to 2 times the measured one, and it was far too high for a ferromagnetic iodide."}, "notes": ["These values belong to the calculated collinear order, which may well not be the real one, and another order would have others.", "The couplings are from the energies of collinear orders, with the relaxed crystal held. 14 runs were made, in cells of up to 72 atoms. The k-meshes have 8 to 16 points.", "The Curie–Weiss temperature is much rougher than an ordering temperature, and can have the wrong sign where couplings compete.", "A coupling's neighbours are the number of such pairs that an atom of its first site has, on average.", "With the same couplings, quantum spins S would have mean-field and Curie–Weiss temperatures (S + 1)/S times as large as these classical ones.", "With a U the couplings and magnons may still be too strong. Classical spins order too low, which can hide that in the temperature.", "An element's sites are numbered as they come in the structure.", "The remaining notes are on the crystal's structure and ground state.", "In our tests on oxides, the gap in r²SCAN with a U missed measured ones by 0.5 eV on average, and was about as often too wide as too narrow.", "r²SCAN+U can choose the wrong magnetic order, or give one to a crystal that really has none."], "caution": "The crystal's structure or ground state is in some doubt; see the notes after the results.", "structure": {"cell": {"a": 7.595, "b": 9.949, "c": 7.667, "beta": 100.17}, "sites": [["Cs", "2a", 0.2345, 0, 0.2896], ["Cs", "2a", 0.2576, 0.2478, 0.7848], ["Mn", "2a", 0.0228, 0.8708, 0.7655], ["Mn", "2a", 0.2624, 0.6295, 0.4646], ["P", "2a", 0.1641, 0.632, 0.0518], ["P", "2a", 0.3959, 0.3523, 0.3598], ["O", "2a", 0.0394, 0.7115, 0.9119], ["O", "2a", 0.114, 0.4861, 0.0507], ["O", "2a", 0.1784, 0.7034, 0.2308], ["O", "2a", 0.2045, 0.3045, 0.357], ["O", "2a", 0.4156, 0.5046, 0.3656], ["O", "2a", 0.4782, 0.7773, 0.5017], ["F", "2a", 0.0036, 0.5151, 0.3972], ["F", "2a", 0.1259, 0.7594, 0.5583], ["F", "2a", 0.2337, 0.9386, 0.8778], ["F", "2a", 0.3176, 0.5404, 0.6736], ["F", "2a", 0.3559, 0.6426, 0.0067], ["F", "2a", 0.4404, 0.3103, 0.1759]], "relaxed_in": "r²SCAN+U (U = 1.7 eV on Mn)", "starting_structure": "a measured one from the Crystallography Open Database"}, "values": {"neel_temperature_K": 8.3, "mean_field_temperature_K": 37, "curie_weiss_temperature_K": 36, "model_keeps_the_order": null, "magnon_bandwidth_meV": null, "mean_spins_with_what_they_induce_μB": {"Mn1": 4.0, "Mn2": 4.0}, "chief_couplings": [{"pair": "Mn1–Mn2", "distance_Å": 3.62, "neighbours": 1, "spins": "opposed", "J_meV": 0.06}, {"pair": "Mn1–Mn2", "distance_Å": 3.99, "neighbours": 1, "spins": "parallel", "J_meV": 7.3}, {"pair": "Mn1–Mn2", "distance_Å": 5.86, "neighbours": 1, "spins": "parallel", "J_meV": 1.06}, {"pair": "Mn1–Mn2", "distance_Å": 6.3, "neighbours": 1, "spins": "parallel", "J_meV": 0.97}, {"pair": "Mn2–Mn2", "distance_Å": 6.11, "neighbours": 2, "spins": "opposed", "J_meV": -0.56}, {"pair": "Mn1–Mn1", "distance_Å": 6.18, "neighbours": 2, "spins": "opposed", "J_meV": 0.17}, {"pair": "Mn1–Mn1", "distance_Å": 6.4, "neighbours": 2, "spins": "opposed", "J_meV": 0.19}]}, "ground_state": {"method": "r²SCAN+U", "program": "dft", "energy_above_hull_meV_per_atom": 0, "magnetic_order": "antiferromagnetic", "kind_of_order_is_decided_in_this_method": false}, "notes_on_the_results": {"notes": ["They are fitted to E = −Σ J e·e over pairs of unit vectors, so a positive J favours parallel spins. There are 7 couplings, out to 6.4 Å, which take in those of longer bonds. The fit misses the energies by 0.02 meV per spin, where those energies span 9.5 meV per spin.", "All of one atom's couplings add up to: Mn1 +8.54, Mn2 +10.4 meV. In such a sum each counts as positive where it favours this order. In the model, parallel spins lie 0.14 meV per spin above this order, with the structure held.", "Cooled in UppASD, the model ends in a spiral or canted state, 0.01 meV per spin below this order. That gain is 0.3% of the cooled state's energy. In that state the Mn2–Mn2 pairs at 6.11 Å that are opposed in this order have a mean cosine of −0.70, and the Mn1–Mn1 pairs at 6.40 Å that are opposed in this order have a mean cosine of −0.34. The gain is under twice what the fit misses its own energies by, so it doesn't show which state is really lower.", "In a classical Monte Carlo (UppASD) the cooled state orders at 8.3 K, against 37 K in mean field. That state isn't the collinear order that was calculated, but is nearly level with it and has no net moment either, so its temperatures are taken for the crystal's.", "The remaining notes are on the crystal's structure and ground state.", "The magnetic order is undecided, since the lowest states are too close to rank with confidence.", "The gap depends on the order: in r²SCAN+U and on the same k-points, another state, with a net moment of 4.0 μB per formula unit, has a gap that is 0.22 eV narrower."]}, "run_times": {"this_property": ["r²SCAN+U single point, 14 runs (spin-polarised): from 17 s (72 atoms, 8 k-points) to 50 s (72 atoms, 12 k-points) on 16 vCPUs (AMD EPYC), summing to 7.1 min.", "UppASD, classical Heisenberg Monte Carlo temperature scan with the model's ground state (4 spins and 14 couplings per cell, supercells of some thousands of spins): 50 s on 16 vCPUs (AMD EPYC).", "Together these used 2.1 vCPU-hours."]}}